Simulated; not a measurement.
{"formula": "Ca2Au3Al5", "space_group": "Cmc2_1", "property": "orbital make-up of the electronic states", "method": {"name": "r²SCAN, with Löwdin's projections of the states", "program": "our DFT code", "known_error": "In our tests on 61 crystals, our DFT code and VASP agreed within 0.05 eV on a centre and 1 point on a share nine times in ten, but another choice of orbitals often changes a share by 10 to 60% of itself, and typically moves a centre by 0.1 eV, or by 0.3 for an early metal's d and 0.7 for a metal's p."}, "notes": ["Our DFT code projects the states on free atoms' orbitals, made orthogonal by Löwdin's method, and our own script averages over energy, so counts and shares are approximate.", "A shell's centre is the mean energy of the middle 80% of its filled states, over all its element's atoms, and its marks are the means around their 10% and 90% points. Its count includes its share of the bonds, so a formally empty shell has one too.", "Energies are from the Fermi level, and states are counted down to −12 eV, or −17 for Al 3p. A shell may have gaps between its marks, so its centre is a mean and needn't be a level. Weight in a distant band can pull a mark far out, and the centre too.", "Densities of states are of both spins, and are converged to about 5%, except beside narrow peaks and in dips. Those at the Fermi level are averaged over about 0.1 eV, so beside a steep edge they take in its tail.", "The rest of the states lies in shells that aren't named, such as most elements' outer s, or in no orbital, as between the atoms. Most metals' empty p shells aren't projected on, so their neighbours' counts and shares take in part of that weight.", "The empty d shell of Ca is projected on for the shares, and not for the counts.", "The d shell of Ca is wide enough to take in part of the neighbours' states, so its weight at the Fermi level can be too high.", "These states are calculated without spin–orbit coupling, which would split Au 5d."], "caution": "The crystal's structure or ground state is in some doubt; see the notes after the results.", "structure": {"cell": {"a": 4.385, "b": 25.324, "c": 6.927}, "sites": [["Ca", "4a", 0, 0.0168, 0], ["Ca", "4a", 0, 0.3243, 0.038], ["Au", "4a", 0, 0.1089, 0.7447], ["Au", "4a", 0, 0.2732, 0.5554], ["Au", "4a", 0, 0.4483, 0.7852], ["Al", "4a", 0, 0.103, 0.3486], ["Al", "4a", 0, 0.2071, 0.8534], ["Al", "4a", 0, 0.2092, 0.251], ["Al", "4a", 0, 0.3759, 0.4994], ["Al", "4a", 0, 0.4454, 0.1735]], "relaxed_in": "r²SCAN", "starting_structure": "a calculated one from the Alexandria database"}, "values": {"filled_shells": {"Au 5d": {"electrons_per_atom": 9.6, "centre_eV": -5.65, "lower_mark_eV": -6.6, "upper_mark_eV": -4.5}, "Al 3p": {"electrons_per_atom": 2.5, "centre_eV": -3.18, "lower_mark_eV": -7.2, "upper_mark_eV": -0.5}}, "states_at_the_fermi_level_per_eV_per_atom": 0.35, "mean_states_per_eV_per_atom_in_ranges_from_the_fermi_level": {"−1.5 to 0 eV": 0.41, "−0.3 to 0 eV": 0.38, "0 to 0.3 eV": 0.34, "0 to 1.5 eV": 0.25}, "shares_at_the_fermi_level_percent": {"Al 3p": 52, "Ca 3d": 21, "Au 5d": 6, "the rest": 21}, "states_at_the_fermi_level_per_eV_per_atom_of_its_element": {"Ca 3d": 0.38, "Au 5d": 0.068, "Al 3p": 0.36}}, "ground_state": {"method": "r²SCAN", "program": "our DFT code", "energy_above_hull_meV_per_atom": 39, "magnetic_order": "none"}, "notes_on_the_results": {"notes": ["Within 1.5 eV of the Fermi level the density of states, per eV and atom and averaged over about 0.1 eV, is highest (0.47) at −0.90 eV. Within 1.5 eV of the Fermi level it is lowest (0.11) at +1.45 eV.", "The remaining notes are on the crystal's structure and ground state.", "Another structure of this formula, one built by analogy with a form of La₂Au₃Al₅, in space group Ibam, lies 22 meV per atom below the crystal."]}, "run_times": {"this_property": ["Our DFT code, r²SCAN single point with density of states, 2 runs (20 atoms, 320 k-points, 2,250-point k-mesh for the density of states): 3.3 to 3.9 min each on 16 vCPUs (AMD EPYC).", "Of these, the runs added for the analysis of the shells (methods run: r²SCAN) used 63 vCPU-minutes.", "Of these, the runs added for the analysis of the Fermi level (methods run: r²SCAN) used 53 vCPU-minutes.", "A calculation may also rest on runs that weren't added for it."]}}